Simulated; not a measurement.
{"material": "amorphous SiO₂/largely crystalline HfO₂ with an oxide layer of 50% Mg and 50% Zr", "family": "dipole layers between amorphous silica and largely crystalline hafnia", "design": {"dopant": "Zr", "codopant": "Mg", "share": 50}, "added_cations_1e14_per_cm2": {"Mg": 3.63, "Zr": 3.63}, "method": "Learned potentials made this structure. NEP89 quenched the two films, and PET-MAD relaxed them, and then, with every mass set to 25 u, melted the middle of the stack at 5000 K, held it at 3200 K for 4.5 ps, cooled it to 1400 K in 9 ps and then to 100 K, and relaxed it. r²SCAN at 500 eV (PAW, Γ point, dipole correction) then relaxed it for up to 12 steps, towards 0.12 eV/Å. Atoms tagged 0 stayed where the potentials put them, and those tagged 2 moved as one body. The undoped stacks' and crystalline oxides' values were calculated beforehand in the DFT code, with the same PAW files. A threshold shift is the vacuum step of a blank, which is the same stack with a layer of HfO₂, less this stack's.", "check_against_measurements": "This method missed its check: for six elements, differences between mean shifts were 0.32 V off, where 0.25 was allowed and predicting no change gives 0.44. That supports a large change's direction, and not its size. The other quantities are unchecked. No measured shift was compared for Zr.", "limits": "There is no silicon channel, gate metal or fixed charge, and the layer was put at the interface by hand. The potentials have no explicit long-range electrostatics. PET-MAD's energies favour large dipoles more than r²SCAN's do, so it probably exaggerates differences between layers. The slab's free faces can set its gap. The melt's height is fixed by an assumed volume for each oxide, which the added thickness mostly repeats.", "note": "This is one small glass. Its step scatters from glass to glass by 0.6 to 1.2 V, depending on the layer, so only the mean of many is a prediction. A state's shares are as the DFT code divides it among the atoms, and another division would give other shares.", "zero_of_the_shifts": "The blank only adds HfO₂ to HfO₂, which should shift nothing, yet its vacuum step lies 0.26 ± 0.05 V from that of the stack with no layer, for an unknown cause. So the zero of these shifts is unsure by about that much, and those from the blank were mostly more negative than the measured ones. This layer's mean shift is negative from the blank and positive from the stack with no layer, so the calculation doesn't show which way it moves a threshold.", "threshold_shift_of_all_cells_V": {"mean": -0.186, "standard_error": 0.068, "cells": 127, "mean_from_the_stack_with_no_layer": 0.075}, "r2SCAN": {"vacuum_step_hafnia_less_silica_eV": -0.849, "slab_gap_eV": 4.325, "highest_filled_state_shares": {"Si": 0.0, "O": 0.95, "Hf": 0.02, "Zr": 0.02, "Mg": 0.0}, "lowest_empty_state_shares": {"Si": 0.0, "O": 0.4, "Hf": 0.56, "Zr": 0.04, "Mg": 0.0}, "threshold_shift_V": -0.679, "largest_force_left_eV_per_angstrom": 0.094, "dopants": {"Mg": {"effective_coordination_number": 4.24, "oxygen_bond_angstrom": 2.032, "share_of_its_oxygens_on_Si": 0.62, "share_of_its_oxygens_on_Hf": 0.54}, "Zr": {"effective_coordination_number": 5.08, "oxygen_bond_angstrom": 2.067, "share_of_its_oxygens_on_Si": 0.32, "share_of_its_oxygens_on_Hf": 0.74}}, "Si_O_Si_bridges": 41, "oxygens_on_one_Si": 14, "O_O_bonds": 0}, "structure_from_the_learned_potentials": {"cell_angstrom": [10.5, 10.5, 29.0], "elements": "Si O O O O O O O O O Si O Si O O Si Si Si O O O O Si O O O O O Si O O Si O O O Si Si O O O O O O O O Si O Si O O Si Si Si O Si Si Si Si O O Si O O Si O O O Si O O Si O O O Hf Hf Hf O O Hf Hf O O O O Hf O O O Hf O O Hf O O O Hf O O Hf Hf Hf O Hf O O O O Hf O Hf O O O Hf Hf O O O O Hf O Hf O Hf O O O O Hf O O O O O O O Hf O O O O Hf Hf O Zr O O O Zr Mg Zr Zr O Mg O O O O Mg O O O Mg", "tags": "10111111100010110000100100100100111111000100100010111111100011001100011121121111111122221112121212122121122122222111212221212212122211211121122211111111111111111111", "positions_angstrom": [[3.86, 4.518, 12.039], [1.604, 3.578, 8.882], [9.016, 1.794, 9.593], [10.482, 3.276, 11.082], [6.625, 7.062, 12.552], [8.245, 9.874, 10.277], [8.614, 1.384, 12.047], [4.999, 5.165, 11.012], [5.463, 8.934, 10.794], [5.848, 6.997, 9.244], [1.526, 3.075, 7.349], [8.261, 9.441, 5.617], [8.954, 2.642, 10.965], [1.726, 1.472, 7.283], [9.633, 9.546, 12.425], [0.562, 10.431, 12.43], [8.939, 3.014, 6.264], [4.393, 4.19, 7.291], [9.164, 0.213, 7.74], [5.529, 4.785, 6.232], [2.988, 9.535, 10.319], [5.599, 0.946, 6.446], [9.341, 0.075, 6.123], [1.424, 9.49, 13.416], [7.541, 5.536, 7.802], [2.897, 3.779, 6.685], [3.842, 0.854, 13.798], [0.413, 10.182, 5.861], [8.28, 0.438, 9.061], [1.084, 6.753, 12.183], [4.138, 5.215, 8.523], [7.196, 8.347, 6.25], [0.734, 5.618, 9.943], [7.063, 9.63, 12.662], [4.677, 0.858, 11.123], [1.432, 8.718, 14.889], [1.503, 9.498, 9.751], [3.678, 5.557, 13.256], [1.435, 9.415, 8.101], [3.192, 10.084, 6.213], [8.231, 4.339, 5.56], [7.882, 3.758, 11.178], [5.116, 2.912, 7.986], [6.744, 0.899, 8.776], [8.278, 6.776, 10.09], [7.1, 5.345, 6.242], [7.702, 2.66, 7.287], [7.386, 6.855, 8.746], [0.788, 8.092, 10.132], [7.171, 6.848, 5.562], [1.144, 4.092, 10.32], [4.569, 6.126, 9.752], [4.782, 1.532, 12.646], [4.318, 3.085, 12.551], [4.497, 10.051, 10.124], [5.907, 8.49, 12.311], [8.282, 10.306, 11.867], [1.708, 10.411, 6.845], [7.702, 8.119, 7.779], [9.097, 1.572, 5.472], [0.432, 2.441, 14.311], [1.497, 1.88, 15.436], [4.488, 10.1, 8.442], [6.295, 1.896, 7.584], [0.818, 0.073, 10.802], [0.636, 1.432, 13.037], [5.653, 8.899, 6.267], [4.717, 10.113, 6.833], [10.487, 3.394, 6.774], [2.455, 4.251, 11.265], [1.615, 6.762, 10.69], [3.192, 6.859, 10.268], [4.773, 5.943, 23.528], [1.676, 5.859, 19.832], [3.839, 7.089, 14.504], [6.212, 9.446, 22.001], [10.316, 2.429, 18.256], [1.213, 0.756, 17.872], [8.846, 9.26, 19.069], [7.775, 0.691, 19.318], [2.237, 7.735, 19.331], [2.976, 9.038, 15.406], [6.49, 2.608, 19.69], [3.568, 5.626, 16.026], [2.332, 5.945, 23.477], [0.962, 2.445, 21.996], [10.024, 9.445, 23.528], [5.097, 0.696, 21.71], [0.741, 7.67, 17.962], [5.418, 2.672, 17.885], [5.72, 6.8, 15.416], [10.346, 7.695, 21.713], [5.089, 9.332, 18.397], [5.098, 7.694, 21.714], [3.882, 2.534, 16.283], [10.348, 4.196, 21.712], [10.485, 9.608, 17.877], [2.332, 2.446, 23.469], [9.327, 4.074, 17.791], [8.878, 4.194, 23.105], [6.215, 2.445, 22.006], [7.875, 4.313, 19.3], [10.024, 5.944, 23.528], [7.656, 7.614, 19.46], [6.549, 2.329, 16.223], [5.098, 4.194, 21.714], [2.373, 0.693, 21.514], [6.45, 5.938, 19.905], [0.963, 5.946, 22.002], [2.332, 9.449, 23.474], [3.625, 4.193, 23.102], [7.583, 2.448, 23.484], [7.626, 4.19, 21.521], [9.408, 2.411, 14.767], [2.576, 4.029, 19.407], [7.649, 6.343, 14.442], [7.625, 0.7, 21.521], [1.21, 2.458, 19.854], [7.624, 7.695, 21.52], [4.773, 9.444, 23.525], [3.626, 0.693, 23.1], [8.962, 2.435, 19.72], [6.212, 5.944, 22.004], [4.13, 4.518, 18.283], [3.627, 7.693, 23.103], [7.582, 9.448, 23.474], [6.447, 9.422, 19.946], [2.375, 4.196, 21.515], [3.886, 7.476, 18.172], [8.877, 7.694, 23.104], [10.026, 2.444, 23.525], [10.346, 0.694, 21.71], [0.332, 9.378, 15.858], [8.93, 6.16, 19.134], [4.773, 2.442, 23.528], [3.66, 9.441, 19.784], [6.166, 0.612, 18.12], [2.595, 0.634, 19.353], [7.583, 5.946, 23.476], [9.158, 0.827, 17.755], [6.555, 4.484, 17.714], [2.375, 7.694, 21.519], [0.962, 9.445, 22.0], [8.878, 0.694, 23.104], [4.628, 8.467, 13.279], [7.391, 2.61, 14.548], [1.025, 4.011, 14.333], [7.129, 4.517, 14.177], [9.012, 6.268, 12.912], [5.228, 6.072, 17.385], [9.971, 6.003, 17.451], [2.524, 3.935, 15.943], [3.115, 0.659, 15.62], [6.422, 7.797, 17.849], [0.284, 5.919, 13.808], [3.755, 2.253, 19.255], [1.6, 7.116, 14.733], [3.729, 0.074, 17.488], [6.256, 1.604, 13.271], [7.508, 5.567, 11.538], [1.107, 9.49, 19.775], [1.472, 3.881, 17.626], [9.151, 6.332, 15.677], [9.671, 7.435, 11.432]]}, "structure_after_r2SCAN": {"cell_angstrom": [10.5, 10.5, 29.0], "elements": "Si O O O O O O O O O Si O Si O O Si Si Si O O O O Si O O O O O Si O O Si O O O Si Si O O O O O O O O Si O Si O O Si Si Si O Si Si Si Si O O Si O O Si O O O Si O O Si O O O Hf Hf Hf O O Hf Hf O O O O Hf O O O Hf O O Hf O O O Hf O O Hf Hf Hf O Hf O O O O Hf O Hf O O O Hf Hf O O O O Hf O Hf O Hf O O O O Hf O O O O O O O Hf O O O O Hf Hf O Zr O O O Zr Mg Zr Zr O Mg O O O O Mg O O O Mg", "tags": "10111111100010110000100100100100111111000100100010111111100011001100011121121111111122221112121212122121122122222111212221212212122211211121122211111111111111111111", "positions_angstrom": [[3.842, 4.574, 12.048], [1.604, 3.578, 8.882], [8.989, 1.82, 9.591], [10.525, 3.305, 11.052], [6.787, 7.165, 12.382], [8.326, 9.888, 10.288], [8.76, 1.376, 12.078], [4.996, 5.199, 11.039], [5.583, 9.12, 10.749], [5.848, 6.997, 9.244], [1.526, 3.075, 7.349], [8.261, 9.441, 5.617], [9.035, 2.624, 10.977], [1.726, 1.472, 7.283], [9.779, 9.566, 12.396], [0.713, 10.441, 12.322], [8.939, 3.014, 6.264], [4.393, 4.19, 7.291], [9.164, 0.213, 7.74], [5.529, 4.785, 6.232], [3.014, 9.454, 10.308], [5.599, 0.946, 6.446], [9.341, 0.075, 6.123], [1.675, 9.426, 13.113], [7.541, 5.536, 7.802], [2.897, 3.779, 6.685], [3.881, 0.816, 13.592], [0.413, 10.182, 5.861], [8.28, 0.438, 9.061], [1.182, 6.798, 12.123], [4.138, 5.215, 8.523], [7.196, 8.347, 6.25], [0.738, 5.663, 9.892], [7.193, 9.663, 12.701], [4.478, 1.002, 10.913], [1.661, 8.721, 14.607], [1.537, 9.5, 9.723], [3.707, 5.498, 13.366], [1.435, 9.415, 8.101], [3.192, 10.084, 6.213], [8.231, 4.339, 5.56], [7.943, 3.674, 11.394], [5.116, 2.912, 7.986], [6.744, 0.899, 8.776], [8.315, 6.718, 10.033], [7.1, 5.345, 6.242], [7.702, 2.66, 7.287], [7.386, 6.855, 8.746], [0.795, 8.107, 10.08], [7.171, 6.848, 5.562], [1.161, 4.151, 10.291], [4.58, 6.125, 9.745], [4.72, 1.579, 12.446], [4.178, 3.116, 12.59], [4.474, 10.092, 10.089], [6.034, 8.57, 12.227], [8.408, 10.3, 11.884], [1.708, 10.411, 6.845], [7.702, 8.119, 7.779], [9.097, 1.572, 5.472], [0.589, 2.605, 14.055], [1.538, 2.135, 15.319], [4.488, 10.1, 8.442], [6.295, 1.896, 7.584], [0.857, 0.129, 10.685], [0.846, 1.422, 12.94], [5.653, 8.899, 6.267], [4.717, 10.113, 6.833], [10.487, 3.394, 6.774], [2.48, 4.358, 11.201], [1.66, 6.794, 10.634], [3.219, 6.89, 10.194], [5.347, 6.033, 22.983], [2.227, 5.97, 19.318], [4.076, 7.204, 14.512], [6.786, 9.536, 21.456], [10.942, 2.546, 17.607], [1.904, 0.699, 17.292], [9.437, 9.368, 18.66], [8.389, 0.826, 18.802], [2.822, 7.829, 18.821], [3.138, 9.114, 15.243], [7.064, 2.663, 19.164], [4.048, 5.66, 15.907], [2.906, 6.035, 22.932], [1.536, 2.535, 21.451], [10.598, 9.534, 22.983], [5.671, 0.786, 21.165], [1.31, 7.752, 17.481], [5.919, 2.693, 17.355], [6.044, 6.981, 15.176], [10.92, 7.785, 21.168], [5.72, 9.442, 17.876], [5.672, 7.784, 21.17], [4.132, 2.676, 15.861], [10.922, 4.286, 21.167], [11.011, 9.664, 17.452], [2.906, 2.535, 22.924], [9.896, 4.154, 17.229], [9.452, 4.283, 22.56], [6.789, 2.534, 21.461], [8.461, 4.35, 18.729], [10.598, 6.034, 22.983], [8.278, 7.702, 18.936], [6.747, 2.384, 15.541], [5.672, 4.283, 21.169], [2.947, 0.782, 20.969], [6.972, 6.059, 19.296], [1.537, 6.035, 21.457], [2.906, 9.538, 22.93], [4.199, 4.282, 22.557], [8.157, 2.537, 22.939], [8.2, 4.28, 20.976], [9.533, 2.73, 14.332], [3.102, 4.134, 18.863], [7.885, 6.462, 14.256], [8.199, 0.79, 20.976], [1.763, 2.509, 19.264], [8.198, 7.784, 20.975], [5.347, 9.534, 22.98], [4.2, 0.783, 22.554], [9.56, 2.555, 19.123], [6.786, 6.033, 21.459], [4.815, 4.627, 18.1], [4.201, 7.783, 22.558], [8.156, 9.538, 22.93], [7.028, 9.519, 19.414], [2.949, 4.286, 20.97], [4.476, 7.634, 17.681], [9.451, 7.784, 22.559], [10.6, 2.533, 22.98], [10.92, 0.784, 21.165], [0.476, 9.402, 15.443], [9.515, 6.205, 18.662], [5.347, 2.532, 22.983], [4.278, 9.546, 19.272], [6.833, 0.717, 17.565], [3.205, 0.704, 18.869], [8.157, 6.036, 22.932], [9.796, 0.903, 17.26], [7.136, 4.467, 17.155], [2.949, 7.784, 20.974], [1.536, 9.535, 21.455], [9.452, 0.784, 22.559], [4.723, 8.468, 13.133], [7.545, 2.78, 13.859], [1.256, 4.116, 13.906], [7.169, 4.726, 13.814], [9.142, 6.275, 12.692], [5.828, 6.121, 17.16], [10.605, 6.055, 17.001], [2.946, 4.137, 15.283], [3.248, 0.794, 15.47], [7.061, 7.912, 17.348], [0.373, 5.982, 13.703], [4.296, 2.333, 18.732], [1.855, 7.11, 14.61], [4.41, 0.261, 17.008], [6.271, 1.672, 12.756], [7.581, 5.542, 11.557], [1.699, 9.577, 19.282], [2.013, 4.145, 17.106], [9.533, 6.377, 15.335], [9.723, 7.432, 11.26]]}, "run_times": ["melt and quench of 2 cells with the learned potential PET-MAD, 64 runs (164 atoms): 2,145 to 4,724 s each on 4 vCPUs (AMD EPYC, Intel Xeon).", "r²SCAN relaxation, 127 runs (164 atoms): 98 to 1,416 s each on 16 vCPUs (AMD EPYC, Intel Xeon).", "HSE06 single point, 4 runs (164 atoms): 370 to 740 s each on 16 vCPUs (AMD EPYC, Intel Xeon)."]}